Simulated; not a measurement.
{"material": "In(101) on Mg-ended KMgF₃(001) (cubic perovskite structure)", "family": "metal films on oxides and halides", "design": {"metal": "In(101)", "substrate": "KMgF3(001):Mg"}, "interface": "In(101) on Mg-ended KMgF₃(001) (cubic perovskite structure)", "metal_structure": "body-centred tetragonal", "model": "A clean film on a clean face, at 0 K. It is strained to a common cell with at least six of its atoms to a layer, and never to a smaller one or a multiple of that, even where the two lattices match, so it usually meets the face at many different sites. The work of adhesion is the work to part them, or twice the metal's surface energy if that is less. The contact angle follows from it by the Young–Dupré equation.", "method": "r²SCAN+rVV10 with PAW, in the DFT code. The learned potential PET-MAD searched for the face's reconstruction and the film's placing, and DFT relaxed the lowest that it found, with the ceramic's lower half held and the film's outer layers rigid. There is no dipole correction. Each material's crystal, the ceramic's surface energy and the metal's were calculated once beforehand, and aren't among this design's timed runs. The crystals are from the DFT code, and a surface energy whose method isn't given above is from the DFT code.", "check_against_measurements": {"summary": "The work of adhesion was compared with published wetting, mostly read at second hand (Harding 1970, Ogino 1973, Li 1992, Gladkikh 2015, and others). Nearly all is of liquid drops, whose works were divided by 0.78, the median ratio of the liquids' measured tensions to the calculated surface energies. On 46 pairs, changes were 0.73 J/m² off, against 0.84 for predicting none, but changes of substrate alone were no better than predicting none, and Fe, Co and Ni on silica came out about 1 J/m² too low. So the least change is supported only for a change of metal. A single contact angle, fitted to all pairs, does better, at 0.60. Pairs that reacted in the laboratory were left out, though some are allowed here, such as Ti on MgO. The angle was not scored, and the height and the barrier are unchecked. Three pairs that were found later, on Y₂O₃ and BaTiO₃, were missed by 0.4 to 0.6 J/m², and leave those figures nearly as they are. Only 16 of the listed crystals were compared, so the rest are unchecked, as are films of Sb, Bi and compounds.", "properties": {"work of adhesion": {"bar": "missed, with an error in a change of 0.73 J/m² where at most 0.45 was allowed, and 73% of signs right where 80% were needed", "least_change_taken_as_resolved": "0.8 J/m²"}}, "failed": {"a work of adhesion's change between two substrates": "an error in a change of 0.68 J/m², against a bar of 0.45 and 0.60 for predicting no change"}}, "warnings": ["This face's ending names its highest atoms, or an ionic crystal's highest cation, which needn't make up its whole outer plane."], "work_of_adhesion_J_per_m2": 0.35, "work_to_part_J_per_m2": 0.35, "work_to_part_before_sides_relax_J_per_m2": 0.36, "work_to_part_by_PET_MAD_J_per_m2": 0.1, "given_back_as_sides_relax_J_per_m2": {"film": 0.0, "ceramic": 0.0}, "contact_angle_degrees": 109, "metal_surface_energy_J_per_m2": 0.52, "ceramic_surface_energy_mean_of_both_faces_J_per_m2": 0.71, "first_layer_above_highest_ceramic_atom_angstrom": 3.01, "first_layer_to_nearest_ceramic_atom": {"In–K": {"least_angstrom": 5.16, "mean_angstrom": 5.27, "film_atoms": 8, "film_atoms_near_the_least": 8, "near_means_within_angstrom": 0.35}, "In–F": {"least_angstrom": 2.97, "mean_angstrom": 3.15, "film_atoms": 8, "film_atoms_near_the_least": 6, "near_means_within_angstrom": 0.35}, "In–Mg": {"least_angstrom": 3.44, "mean_angstrom": 3.54, "film_atoms": 8, "film_atoms_near_the_least": 8, "near_means_within_angstrom": 0.35}}, "in_the_top_angstrom_of_a_cell_of_the_bare_face": "2 F and 1 Mg", "area_angstrom2": 78.5, "film_principal_strains": [0.0646, -0.0297], "angle_as_laid_between_film_shortest_in_plane_bond_and_face_shortest_repeat_degrees": 18.4, "k_mesh": [3, 3, 1], "electron_barrier_with_HSE06_edges_eV": 4.12, "ceramic_HSE06_gap_on_its_mesh_eV": 9.71, "barrier_range_over_the_middle_atoms_eV": 0.07, "barrier_definition": "The bulk's HSE06 conduction edge, lined up on the electrostatic potential at the slab's middle atoms, less the slab's r²SCAN+rVV10 Fermi level. The range is the span of those atoms' line-ups. That span is between single sites of a thin, relaxed slab, and isn't the mean's error. In 173 test designs the innermost atoms alone moved the mean by at most about 0.25 eV.", "crystals": ["KMgF₃ is indexed in Pm-3m, with a = 3.962 Å, as DFT relaxed it. It started from the Crystallography Open Database's entry 9006966, which PET-MAD relaxed first."], "structure_relaxed_by_PET_MAD": {"cell_angstrom": [[3.962, 7.924, 0.0], [-7.924, 3.962, 0.0], [0.0, 0.0, 32.045]], "elements": ["K", "K", "K", "K", "K", "F", "F", "F", "F", "F", "Mg", "Mg", "Mg", "Mg", "Mg", "F", "F", "F", "F", "F", "F", "F", "F", "F", "F", "K", "K", "K", "K", "K", "F", "F", "F", "F", "F", "Mg", "Mg", "Mg", "Mg", "Mg", "F", "F", "F", "F", "F", "F", "F", "F", "F", "F", "K", "K", "K", "K", "K", "F", "F", "F", "F", "F", "Mg", "Mg", "Mg", "Mg", "Mg", "F", "F", "F", "F", "F", "F", "F", "F", "F", "F", "In", "In", "In", "In", "In", "In", "In", "In", "In", "In", "In", "In", "In", "In", "In", "In", "In", "In", "In", "In", "In", "In", "In", "In", "In", "In", "In", "In", "In", "In", "In", "In"], "positions_angstrom": [[-3.962, 3.962, 5.567], [-3.962, 7.924, 5.567], [-7.924, 3.962, 5.567], [0.0, 3.962, 5.567], [0.0, 7.924, 5.567], [-1.981, 5.943, 5.5], [-1.981, 9.905, 5.5], [-5.943, 5.943, 5.5], [1.981, 5.943, 5.5], [-1.981, 1.981, 5.5], [-1.981, 5.943, 7.466], [-1.981, 9.906, 7.466], [-5.943, 5.943, 7.466], [1.981, 5.943, 7.466], [-1.981, 1.981, 7.466], [-3.962, 5.943, 7.494], [-3.962, 9.905, 7.494], [0.0, 1.981, 7.494], [0.0, 5.943, 7.494], [-3.962, 1.981, 7.494], [-1.981, 3.962, 7.494], [-1.981, 7.924, 7.494], [-5.943, 3.962, 7.494], [1.981, 3.962, 7.494], [1.981, 7.924, 7.494], [-3.962, 3.962, 9.465], [-3.962, 7.924, 9.465], [0.0, 0.0, 9.465], [0.0, 3.962, 9.465], [0.0, 7.924, 9.465], [-1.981, 5.943, 9.465], [-1.981, 9.905, 9.465], [-5.943, 5.943, 9.465], [1.981, 5.943, 9.465], [-1.981, 1.981, 9.465], [-1.982, 5.95, 11.444], [-1.975, 9.908, 11.443], [-5.942, 5.948, 11.444], [1.983, 5.948, 11.442], [-1.976, 1.984, 11.445], [-3.963, 5.946, 11.482], [-3.958, 9.91, 11.485], [0.003, 1.985, 11.481], [-0.001, 5.946, 11.484], [-3.956, 1.986, 11.482], [-1.98, 3.966, 11.494], [-1.979, 7.929, 11.476], [-5.941, 3.965, 11.49], [1.982, 3.966, 11.482], [1.983, 7.927, 11.479], [-3.955, 3.968, 13.47], [-3.958, 7.936, 13.467], [-7.916, 3.961, 13.466], [0.001, 3.975, 13.467], [0.006, 7.927, 13.467], [-1.997, 5.974, 13.459], [-1.959, 9.895, 13.457], [-5.948, 5.956, 13.463], [1.98, 5.954, 13.452], [-1.964, 1.966, 13.465], [-1.974, 5.95, 15.397], [-1.975, 9.923, 15.394], [-5.938, 5.954, 15.398], [1.988, 5.949, 15.391], [-1.975, 1.996, 15.402], [-3.959, 5.944, 15.558], [-3.956, 9.918, 15.47], [0.006, 1.997, 15.588], [0.005, 5.948, 15.486], [-3.954, 2.004, 15.538], [-1.976, 3.971, 15.482], [-1.974, 7.937, 15.574], [-5.947, 3.976, 15.506], [1.996, 3.971, 15.531], [1.982, 7.933, 15.56], [-1.928, 8.069, 18.479], [-0.292, 13.522, 18.524], [-2.908, 11.078, 18.562], [-1.446, 16.429, 18.559], [-3.934, 14.021, 18.534], [-6.273, 11.568, 18.479], [-4.809, 16.998, 18.589], [0.447, 10.495, 18.558], [1.182, 14.077, 21.256], [-1.305, 11.604, 21.242], [-3.764, 9.124, 21.218], [-2.284, 14.565, 21.231], [-4.784, 12.092, 21.248], [-3.262, 17.554, 21.246], [-5.762, 15.064, 21.221], [-0.315, 8.618, 21.221], [2.856, 14.641, 23.845], [0.38, 12.165, 23.845], [-2.096, 9.689, 23.845], [-0.61, 15.136, 23.845], [-3.087, 12.66, 23.845], [-5.563, 10.184, 23.845], [-4.077, 15.632, 23.845], [-6.554, 13.155, 23.845], [1.178, 15.733, 26.544], [-1.298, 13.256, 26.544], [-3.774, 10.78, 26.544], [-2.289, 16.228, 26.544], [-4.765, 13.752, 26.544], [-7.241, 11.275, 26.544], [2.169, 12.761, 26.544], [-0.308, 10.285, 26.544]]}, "structure_relaxed_by_DFT": {"cell_angstrom": [[3.962, 7.924, 0.0], [-7.924, 3.962, 0.0], [0.0, 0.0, 32.045]], "elements": ["K", "K", "K", "K", "K", "F", "F", "F", "F", "F", "Mg", "Mg", "Mg", "Mg", "Mg", "F", "F", "F", "F", "F", "F", "F", "F", "F", "F", "K", "K", "K", "K", "K", "F", "F", "F", "F", "F", "Mg", "Mg", "Mg", "Mg", "Mg", "F", "F", "F", "F", "F", "F", "F", "F", "F", "F", "K", "K", "K", "K", "K", "F", "F", "F", "F", "F", "Mg", "Mg", "Mg", "Mg", "Mg", "F", "F", "F", "F", "F", "F", "F", "F", "F", "F", "In", "In", "In", "In", "In", "In", "In", "In", "In", "In", "In", "In", "In", "In", "In", "In", "In", "In", "In", "In", "In", "In", "In", "In", "In", "In", "In", "In", "In", "In", "In", "In"], "positions_angstrom": [[-3.962, 3.962, 5.567], [-3.962, 7.924, 5.567], [-7.924, 3.962, 5.567], [0.0, 3.962, 5.567], [0.0, 7.924, 5.567], [-1.981, 5.943, 5.5], [-1.981, 9.905, 5.5], [-5.943, 5.943, 5.5], [1.981, 5.943, 5.5], [-1.981, 1.981, 5.5], [-1.981, 5.943, 7.466], [-1.981, 9.906, 7.466], [-5.943, 5.943, 7.466], [1.981, 5.943, 7.466], [-1.981, 1.981, 7.466], [-3.962, 5.943, 7.494], [-3.962, 9.905, 7.494], [0.0, 1.981, 7.494], [0.0, 5.943, 7.494], [-3.962, 1.981, 7.494], [-1.981, 3.962, 7.494], [-1.981, 7.924, 7.494], [-5.943, 3.962, 7.494], [1.981, 3.962, 7.494], [1.981, 7.924, 7.494], [-3.962, 3.962, 9.465], [-3.962, 7.924, 9.465], [0.0, 0.0, 9.465], [0.0, 3.962, 9.465], [0.0, 7.924, 9.465], [-1.981, 5.943, 9.465], [-1.981, 9.905, 9.465], [-5.943, 5.943, 9.465], [1.981, 5.943, 9.465], [-1.981, 1.981, 9.465], [-1.983, 5.944, 11.438], [-1.981, 9.904, 11.438], [-5.945, 5.944, 11.438], [1.98, 5.943, 11.437], [-1.982, 1.98, 11.438], [-3.964, 5.943, 11.458], [-3.962, 9.906, 11.458], [-0.001, 1.981, 11.457], [-0.002, 5.943, 11.459], [-3.962, 1.982, 11.458], [-1.982, 3.962, 11.462], [-1.982, 7.924, 11.453], [-5.944, 3.962, 11.462], [1.98, 3.962, 11.457], [1.98, 7.924, 11.456], [-3.964, 3.963, 13.462], [-3.965, 7.926, 13.463], [-7.926, 3.96, 13.461], [-0.003, 3.966, 13.463], [-0.002, 7.922, 13.462], [-1.99, 5.956, 13.424], [-1.976, 9.894, 13.424], [-5.95, 5.949, 13.425], [1.981, 5.945, 13.421], [-1.98, 1.973, 13.425], [-1.982, 5.937, 15.366], [-1.986, 9.912, 15.363], [-5.945, 5.942, 15.365], [1.978, 5.943, 15.361], [-1.984, 1.984, 15.365], [-3.964, 5.939, 15.454], [-3.965, 9.91, 15.432], [-0.002, 1.983, 15.472], [-0.002, 5.943, 15.425], [-3.966, 1.988, 15.458], [-1.983, 3.959, 15.43], [-1.987, 7.926, 15.479], [-5.95, 3.964, 15.436], [1.983, 3.961, 15.454], [1.973, 7.927, 15.458], [-2.144, 8.032, 18.441], [-0.495, 13.394, 18.52], [-3.134, 11.05, 18.48], [-1.578, 16.326, 18.484], [-4.097, 13.994, 18.502], [-6.532, 11.447, 18.46], [-5.016, 16.943, 18.555], [0.314, 10.415, 18.482], [1.116, 14.139, 21.152], [-1.343, 11.524, 21.136], [-3.838, 9.186, 21.121], [-2.308, 14.495, 21.139], [-4.856, 12.149, 21.134], [-3.284, 17.478, 21.142], [-5.843, 15.112, 21.138], [-0.351, 8.551, 21.119], [2.98, 14.682, 23.702], [0.504, 12.206, 23.702], [-1.972, 9.729, 23.702], [-0.487, 15.177, 23.702], [-2.963, 12.701, 23.702], [-5.439, 10.224, 23.702], [-3.953, 15.672, 23.702], [-6.43, 13.196, 23.702], [1.302, 15.773, 26.401], [-1.174, 13.297, 26.401], [-3.651, 10.821, 26.401], [-2.165, 16.269, 26.401], [-4.641, 13.792, 26.401], [-7.118, 11.316, 26.401], [2.293, 12.802, 26.401], [-0.184, 10.325, 26.401]]}, "run_times": ["search of a film's placings with PET-MAD (107 atoms): 61 s on 16 vCPUs (AMD EPYC).", "r²SCAN+rVV10 relaxation of a slab, 5 runs (32 to 107 atoms): 23 to 179 s each on 16 vCPUs (AMD EPYC, Intel Xeon).", "r²SCAN+rVV10 relaxation of a joined cell (107 atoms): 362 s on 16 vCPUs (AMD EPYC).", "r²SCAN+rVV10 relaxation of a bare slab, 2 runs (75 atoms): 119 to 134 s each on 16 vCPUs (AMD EPYC, Intel Xeon).", "r²SCAN+rVV10 relaxation of a bare film in the DFT code, 2 runs (32 atoms): 86 to 117 s each on 16 vCPUs (AMD EPYC, Intel Xeon).", "r²SCAN+rVV10 single point of a crystal (5 atoms): 4 s on 16 vCPUs (AMD EPYC).", "HSE06 single point of a crystal (5 atoms): 10 s on 16 vCPUs (AMD EPYC).", "r²SCAN+rVV10 single point of a joined cell (107 atoms): 205 s on 16 vCPUs (Intel Xeon)."]}